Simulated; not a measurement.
{"formula": "TiVS4", "space_group": "C2/m", "property": "orbital make-up of the electronic states", "method": {"name": "r²SCAN+rVV10, with Löwdin's projections of the states", "program": "our DFT code", "known_error": "In our tests on 61 crystals, our DFT code and VASP agreed within 0.05 eV on a centre and 1 point on a share nine times in ten, but another choice of orbitals often changes a share by 10 to 60% of itself, and typically moves a centre by 0.1 eV, or by 0.3 for an early metal's d and 0.7 for a metal's p."}, "notes": ["Our DFT code projects the states on free atoms' orbitals, made orthogonal by Löwdin's method, and our own script averages over energy, so counts and shares are approximate.", "A shell's centre is the mean energy of the middle 80% of its filled states, over all its element's atoms, and its marks are the means around their 10% and 90% points. Its count includes its share of the bonds, so a formally empty shell has one too.", "Energies are from the Fermi level, and states are counted down to −17 eV. A shell may have gaps between its marks, so its centre is a mean and needn't be a level. Weight in a distant band can pull a mark far out, and the centre too.", "Densities of states are of both spins, and are converged to about 5%, except beside narrow peaks and in dips. Those at the Fermi level are averaged over about 0.1 eV, so beside a steep edge they take in its tail.", "The rest of the states lies in shells that aren't named, such as most elements' outer s, or in no orbital, as between the atoms. Most metals' empty p shells aren't projected on, so their neighbours' counts and shares take in part of that weight.", "The remaining notes are on the crystal's structure and ground state.", "Without a U, r²SCAN+rVV10 can turn an insulating sulfide or selenide with moments into a metal, as r²SCAN did GaV₄S₈ in our tests, though most such metals had no gap in HSE06 either.", "r²SCAN+rVV10 can give a metal moments that are too large, or that the real one lacks, and can choose the wrong order."], "caution": "The crystal's structure or ground state is in some doubt; see the notes after the results.", "values": {"filled_shells": {"Ti 3d": {"electrons_per_atom": 2.7, "centre_eV": null, "lower_mark_eV": null, "upper_mark_eV": -1.3}, "V 3d": {"electrons_per_atom": 3.7, "centre_eV": -2.66, "lower_mark_eV": -6.4, "upper_mark_eV": -0.3}, "S 3p": {"electrons_per_atom": 4.5, "centre_eV": -3.08, "lower_mark_eV": -4.9, "upper_mark_eV": -1.2}}, "states_at_the_fermi_level_per_eV_per_atom": 0.3, "mean_states_per_eV_per_atom_in_ranges_from_the_fermi_level": {"−1.5 to 0 eV": 0.45, "−0.3 to 0 eV": 0.48, "0 to 0.3 eV": 0.25, "0 to 1.5 eV": 0.51}, "shares_at_the_fermi_level_percent": {"V 3d": 52, "S 3p": 35, "Ti 3d": 10, "the rest": 4}, "states_at_the_fermi_level_per_eV_per_atom_of_its_element": {"Ti 3d": 0.18, "V 3d": 0.92, "S 3p": 0.16}}, "structure": {"cell": {"a": 12.859, "b": 3.325, "c": 5.772, "beta": 116.45}, "sites": [["Ti", "2a", 0, 0, 0], ["V", "2d", 0, 0.5, 0.5], ["S", "4i", 0.1226, 0, 0.4607], ["S", "4i", 0.3757, 0, 0.0454]], "relaxed_in": "r²SCAN+rVV10", "starting_structure": "a calculated one from the Alexandria database"}, "ground_state": {"method": "r²SCAN+rVV10", "program": "our DFT code", "energy_above_hull_meV_per_atom": 35, "magnetic_order": "ferromagnetic", "kind_of_order_is_decided_in_this_method": false}, "notes_on_the_results": {"notes": ["Part of Ti 3d lies far down, among the s bands, which pull its lower mark down to −8.3 eV, and can pull its centre too, which comes out at −3.19 eV, so neither is given as a value.", "Within 1.5 eV of the Fermi level the density of states, per eV and atom and averaged over about 0.1 eV, is highest (0.93) at the lower end of that range. Within 1.5 eV of the Fermi level it is lowest (0.22) at +0.10 eV.", "The remaining notes are on the crystal's structure and ground state.", "The magnetic order is undecided, since the lowest states are too close to rank with confidence."]}, "run_times": {"this_property": ["Our DFT code, r²SCAN+rVV10 single point with density of states (6 atoms, 847 k-points, 5,733-point k-mesh for the density of states, spin-polarised): 82 s on 16 vCPUs (AMD EPYC)."]}}